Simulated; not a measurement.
{"fragment": "chd", "formula": "C6H8", "covered_by": "dmbd*, 2 in the cell, or 1.3 a nm²", "abbreviations": {"dmbd": "2,3-dimethylbutadiene, C6H10", "chd": "1,3-cyclohexadiene, C6H8"}, "face": "Ru(0001)", "about": "Part of a network of reactions for the thermal atomic layer deposition of Ru on itself. The slab was cut from the crystal at rev-vdW-DF2's lattice (a = 2.711, c = 4.276 Å), and is 6.4 Å thick, with its lowest 50% of atoms held. In rev-vdW-DF2's tests of this slab with Cl, CO and an adatom, a finer k-mesh than the energies' moved an energy of adsorption by up to 0.01 eV (0.5%), a wider cell (where the site was the same) by 0.01 eV (0.6%), and more held layers by 0.07 eV (3.3%), where the percentages are of those energies' mean size.", "method": "Plane-wave PAW DFT in our DFT code. rev-vdW-DF2 made the structures and vibrations, from starts that learned potentials proposed, and r²SCAN+rVV10, optB88-vdW and RPBE are single points on those structures. optB88-vdW is close kin to rev-vdW-DF2, so their agreement shows little. RPBE has no dispersion, so it binds large fragments too weakly, to the slab and to each other. A star marks what is adsorbed. Energies are electronic, with no zero-point energy unless they say so. PET-MAD ran with D3 dispersion. The slab is Ru100, with its lowest 50 atoms held, in a cell of 1.59 nm² by 25 Å, with a dipole correction. Its k-mesh is 2×2 shifted for structures and 3×3 shifted for energies, which are extrapolated from a Gaussian smearing of 0.2 eV. Each energy had a search for lower electronic states. rev-vdW-DF2's also tested for a magnet, and the other methods have spin only where it found one. In a bond or a structure the slab's atoms are marked (s) and the layer's (l), and z is from the slab's highest atom under the layer alone. Atoms count as bonded within 1.22 times the sum of their covalent radii plus 0.1 Å, and hollows of different stacking aren't told apart. Wavenumbers are with the slab held still, so by the reduced mass the stretch of a bond to one of its atoms is too low, by up to about half where that atom is much the lighter. The layer is held still too, so the stretch of a heavy atom's bond to one of its light atoms can be several times too low. The layer's copies are spectators, and whatever the equation names is added to them. Every structure has that same count, which stay whole on the slab but are arranged anew, and its energy is taken against the layer alone, as its own search arranged it, which needn't be the lowest way. What is added can squeeze the spectators into the rest of a small cell, which can cost more than on a wide face at this coverage. Only a metal atom that is added, bare or in a complex, may bond to spectators, and not if one of its ligands is their like. Any other bond to one counts as another species, and so as another step. Whether such a layer would form, or last at a process's temperature, isn't tested here.", "the_layer_alone_in_rev-vdW-DF2": {"copies_by_their_bonds": {"C to 1 Ru (×2); C to 2 Ru; C to 3 Ru; H to 1 Ru (×2)": 1, "C to 1 Ru (×3); C to 3 Ru": 1}}, "known_errors": ["Against 9 binding energies of H, O and small molecules on Ru, Rh and Ir, derived from measurements, the mean absolute error was 0.33 eV (29% of the mean size) in rev-vdW-DF2, 0.49 (43%) in r²SCAN+rVV10, 0.33 (29%) in optB88-vdW and 0.29 (25%) in RPBE. In rev-vdW-DF2, all of them were too strong. RPBE's error is mostly that of NH₃ and two alkanes, which it binds too weakly or not at all. In rev-vdW-DF2, 7 differences between them of over 0.2 eV (0.61 on average) were 25% off, and 100% had the right sign. So rev-vdW-DF2 missed our pass mark (0.2 eV and 25%, with differences under 50% off and 85% right in sign). Trends between faces are barely tested. No measured case had a halogen, a precursor or a large ligand, or was on Mo or a compound.", "That check is of clean faces. Among spectators only two values were checked, water's binding among O on Ru and CO's barrier to burning among O on Rh (with 0.44 of a layer, against the measured 0.5), and the mean absolute error was 0.18 eV (20% of the mean size) in rev-vdW-DF2, 0.33 (37%) in r²SCAN+rVV10, 0.18 (21%) in optB88-vdW and 0.27 (30%) in RPBE. These are too few for a pass.", "A lower arrangement may exist. A fragment that is no step's reactant has seldom had such a start.", "Of 161 random states and tops on covered faces, a search twice as long from another seed found one lower by over 0.1 eV for 29 (18%), by 1.12 eV at most, and only a higher one for 25. It found one for 1 of the 2 that had none.", "In 14 random cases with no spin in the narrower cells, VASP's r²SCAN+rVV10 gave the saddles' heights over their two ends within 0.008 eV of this program's on average (1.0% of their mean size), and 0.04 eV at worst."], "search": "The learned potential PET-MAD relaxed 73 starts, and then 32 changes to the lowest. Some were set aside, as it broke up (4 starts). Another learned potential relaxed the lowest again. DFT relaxed 4 of the proposed structures.", "reaction": "chd(g) → chd*", "its_energy_eV": {"covered": {"rev-vdW-DF2": -2.13, "r²SCAN+rVV10": -2.5, "optB88-vdW": -2.09, "RPBE": -0.35, "range": "2.15 eV, 122% of their mean size (0.41 eV without RPBE)", "signs": "agree"}, "clean": {"rev-vdW-DF2": -2.48, "r²SCAN+rVV10": -2.89, "optB88-vdW": -2.29, "RPBE": -0.72}}, "rise_from_the_clean_face_eV": {"rev-vdW-DF2": 0.34, "r²SCAN+rVV10": 0.39, "optB88-vdW": 0.2, "RPBE": 0.37, "range": "0.19 eV, 58% of their mean size (0.19 eV without RPBE)", "signs": "agree"}, "in_rev-vdW-DF2": {"bonded": "C to 2 Ru; C to 1 Ru (×3); H to 1 Ru", "bonded_on_the_clean_face": "C to 1 Ru (×3); C to 2 Ru; H to 1 Ru", "bonds_to_the_slab_Å": {"C1–Ru(s)": [2.42, 2.45], "C3–Ru(s)": [2.16], "C5–Ru(s)": [2.26], "H8–Ru(s)": [1.92], "C13–Ru(s)": [2.17]}, "own_bonds_Å": {"C1–C3": 1.45, "C3–C5": 1.43, "C5–C7": 1.52, "C7–H8": 1.15, "C7–C10": 1.53, "C1–C13": 1.45, "C10–C13": 1.51}, "bader_charge_e": -0.4, "bader_charges_e": {"C1": -0.17, "C3": -0.11, "C5": -0.12, "C7": 0.02, "C10": 0.06, "C13": -0.11}, "work_function_eV": {"the_layer_alone": 4.05, "with_it": 3.62}, "wavenumbers_cm-1": "82 93 102 203 246 275 379 409 506 518 556 700 766 771 814 835 852 889 923 975 983 1041 1078 1094 1121 1186 1230 1267 1306 1344 1360 1384 1412 1493 2384 2754 2861 2904 2935 3000 3017 3030", "to_the_nearest_spectators_Å": ["H6–H(l) 2.45", "H4–H(l) 2.87"], "structure_Å": "C1 0.00 0.00 1.89; H2 0.86 0.70 2.01; C3 0.28 -1.41 2.07; H4 1.29 -1.70 2.39; C5 -0.81 -2.34 2.13; H6 -0.57 -3.35 2.47; C7 -2.19 -1.84 2.53; H8 -3.04 -2.04 1.78; H9 -2.56 -2.48 3.35; C10 -2.24 -0.37 2.95; H11 -1.93 -0.30 4.01; H12 -3.28 0.00 2.90; C13 -1.32 0.52 2.14; H14 -1.36 1.58 2.42; Ru(s) 1.30 0.48 -0.10; Ru(s) -1.44 0.49 -0.03; Ru(s) -0.12 -1.95 0.02; Ru(s) -2.82 -1.91 -0.12; H(l) 0.28 -5.64 2.58; H(l) 3.91 -2.86 2.38"}, "notes": ["Some of the clean face's values are from a cell of another width."], "run_times": ["a search for a fragment's layers with the learned potential PET-MAD (212 atoms): 4,407 s on 16 vCPUs (AMD EPYC).", "anneals by molecular dynamics, and relaxations with a learned potential, and not DFT (132 atoms): 113 s on one shared H100.", "relaxations with a learned potential, and not DFT, 2 runs (132 to 146 atoms): 1 to 2 s each on one shared H100.", "rev-vdW-DF2 relaxation of a slab in our DFT code, 8 runs (132 to 146 atoms): 158 to 819 s each on 16 vCPUs (AMD EPYC, Intel Xeon).", "a run of our DFT code that needed more memory (132 atoms): 815 s on 16 vCPUs (AMD EPYC).", "rev-vdW-DF2 single point on a slab in our DFT code, with a search for lower electronic states (132 atoms): 463 s on 32 vCPUs (AMD EPYC).", "a search for a fragment's poses with the learned potential PET-MAD (114 atoms): 1,292 s on 16 vCPUs (Intel Xeon).", "a search for a fragment's poses among spectators with the learned potential PET-MAD (146 atoms): 1,028 s on 16 vCPUs (Intel Xeon).", "r²SCAN+rVV10 single point on a slab in our DFT code, with a search for lower electronic states, 2 runs (132 to 146 atoms): 349 to 375 s each on 16 vCPUs (AMD EPYC).", "optB88-vdW single point on a slab in our DFT code, with a search for lower electronic states, 2 runs (132 to 146 atoms): 102 to 148 s each on 16 vCPUs (AMD EPYC, Intel Xeon).", "RPBE single point on a slab in our DFT code, with a search for lower electronic states, 2 runs (132 to 146 atoms): 103 to 110 s each on 16 vCPUs (AMD EPYC).", "rev-vdW-DF2 single point on a slab in our DFT code, with a search for lower electronic states, 2 runs (132 to 146 atoms): 83 to 2,586 s each on 16 vCPUs (AMD EPYC, Intel Xeon).", "rev-vdW-DF2 force constants of an adsorbate by finite differences in our DFT code, 3 runs (146 atoms): 947 to 1,108 s each on 16 vCPUs (AMD EPYC)."]}